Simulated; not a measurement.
{"formula": "Ta2Se2S", "space_group": "P2_1/m", "property": "relaxed structure and formation energy", "method": {"name": "r²SCAN", "program": "dft", "known_error": "On compounds other than oxides and halides in our tests, it missed measured formation enthalpies by 0.06 eV per atom and volumes by 1.6% on average. Its competing phases and elements may have used any of our builds. Put on one zero, their energies agreed within 0.13 meV per atom in nine of ten, but about one magnetic run in fifty ended in another state."}, "notes": ["A learned potential took the relaxation's first steps, and DFT finished it. No distortion of lower symmetry was looked for, except any that an order of spins or orbitals brings, so the crystal may be unstable against one.", "The values with spin–orbit coupling rest on a further run, with no atom moved. All the others leave it out.", "The hull is built from a list of measured and predicted phases of these elements, in the same method. Most of those were relaxed by a learned potential and then loosely by DFT, which in a few left the potential's cell as it was.", "In our tests the cohesive energies of 22 transition metals missed by 0.4 eV per atom on average, and a compound carries its elements' errors in proportion.", "The states at the Fermi level are averaged over about 0.1 eV.", "A label such as Ta1 counts that element's sites, in the structure's order.", "The formation energy is relative to bcc Ta, trigonal Se and orthorhombic S₈.", "Our list of phases has no other structure of this formula, so none was compared."], "values": {"formation_energy_eV_per_atom": -0.968, "energy_above_hull_meV_per_atom": 19, "cohesive_energy_eV_per_atom": 5.75, "band_gap_eV": 0.0, "states_at_fermi_level_per_eV_per_atom": 0.34, "unenhanced_sommerfeld_coefficient_mJ_per_K2_per_mol_of_atoms": 0.8, "density_g_per_cm3": 9.38, "volume_Å3_per_atom": 19.53, "magnetic_order": "none", "formation_energy_with_spin_orbit_eV_per_atom": -0.965, "band_gap_with_spin_orbit_eV": 0.0, "states_at_fermi_level_with_spin_orbit_per_eV_per_atom": 0.35, "dimensions_of_bonding": 3, "is_polar": false, "nearest_neighbours_Å": {"Ta–S": 2.44, "Ta–Se": 2.51}, "neighbours": {"Ta1": "5 Se (1 at 2.51, 2 at 2.55 and 2 at 2.72 Å), 1 S at 2.61 Å and 5 Ta (2 at 3.08, 1 at 3.32 and 2 at 3.42 Å) [TaSe₅S octahedron, angles 78 to 105°]", "Ta2": "3 S (2 at 2.44 and 1 at 2.45 Å), 3 Se (2 at 2.73 and 1 at 2.97 Å) and 3 Ta (2 at 2.85 and 1 at 3.32 Å) [TaS₃Se₃ octahedron, angles 74 to 109°]", "Se1": "3 Ta (1 at 2.51 and 2 at 2.55 Å)", "Se2": "5 Ta (2 at 2.72, 2 at 2.73 and 1 at 2.97 Å)", "S": "4 Ta (2 at 2.44, 1 at 2.45 and 1 at 2.61 Å)"}, "lowest_mixture_of_other_formulas": [{"formula": "Ta7Se12", "space_group": "C2/m", "share_of_atoms": 0.633, "formation_energy_eV_per_atom": -0.907, "structure_is_by_analogy": true}, {"formula": "Ta2S3", "space_group": "P6_322", "share_of_atoms": 0.267, "formation_energy_eV_per_atom": -1.215, "structure_is_by_analogy": true}, {"formula": "Ta3S2", "space_group": "Aem2", "share_of_atoms": 0.1, "formation_energy_eV_per_atom": -0.88, "structure_is_from": "the Materials Project"}], "energy_above_that_mixture_meV_per_atom": 19}, "structure": {"cell": {"a": 6.478, "b": 3.42, "c": 9.129, "beta": 105.03}, "sites": [["Ta", "2e", 0.1193, 0.25, 0.1363], ["Ta", "2e", 0.3277, 0.25, 0.5086], ["Se", "2e", 0.7244, 0.25, 0.013], ["Se", "2e", 0.9708, 0.25, 0.657], ["S", "2e", 0.5116, 0.25, 0.3054]], "relaxed_in": "r²SCAN", "before_relaxation": {"source": "a calculated one, made by putting other elements into a structure from the Materials Project or the Crystallography Open Database and relaxing it with the learned potential PET-OMat", "space_group": "P2_1/m", "cell": {"a": 6.533, "b": 3.392, "c": 9.183, "beta": 104.96}, "sites": [["Ta", "2e", 0.1206, 0.25, 0.1379], ["Ta", "2e", 0.3254, 0.25, 0.508], ["Se", "2e", 0.7244, 0.25, 0.0156], ["Se", "2e", 0.9745, 0.25, 0.6564], ["S", "2e", 0.5075, 0.25, 0.3043]]}}, "notes_on_the_results": {"notes": ["Through its 5 Se and 1 S, Ta1 shares a face with 1 Ta, edges with 4 Ta, and corners with 6 Ta (Ta–S/Se–Ta 122 to 131°). Through its 3 Se and 3 S, Ta2 shares a face with 1 Ta, edges with 6 Ta, and corners with 6 Ta (Ta–S/Se–Ta 122 to 131°).", "No lower state came from starting with parallel or opposed spins."]}, "run_times": {"relaxation_and_ground_state": ["The learned potential PET-MAD, first guess at the structure, which DFT may not use (10 atoms): 8 s on 4 vCPUs (Intel Xeon).", "r²SCAN single point, 13 runs: from 7 s (10 atoms, 168 k-points, light settings) to 58 s (20 atoms, 90 k-points, spin-polarised, light settings) on 4 vCPUs, summing to 5.5 min.", "r²SCAN relaxation (10 atoms, 192 k-points, 8 steps): 40 s on 4 vCPUs (Intel Xeon Platinum 8488C).", "r²SCAN single point with band energies (10 atoms, 240 k-points, bands at 317 k-points): 14 s on 16 vCPUs (AMD EPYC).", "r²SCAN single point with density of states (10 atoms, 108 k-points, 864-point k-mesh for the density of states): 19 s on 4 vCPUs (Intel Xeon 6975P-C).", "r²SCAN+SOC single point with density of states (10 atoms, 108 k-points, 864-point k-mesh for the density of states): 50 s on 16 vCPUs (AMD EPYC).", "Together these used 44 vCPU-minutes."]}}